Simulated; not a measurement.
{"molecule": "Sb(SiMe3)3", "what": "The cross section and rate for the ionisation of tris(trimethylsilyl)antimony by electrons, with its polarisability, in the gas", "formula": "C9H27SbSi3", "ligands": {"SiMe3": "trimethylsilyl"}, "about": "Each species is calculated as one molecule in vacuum, in its lowest form found. Molecules are chosen to fill series, and some have never been made.", "series": ["The ions of SbX3, in the gas", "The ions of SbH₃₋ₙ(SiMe3)ₙ, in the gas", "The ions of Sb(SiMe3)ₙ, in the gas", "The ions of Sb(SiMe3)₃₋ₙClₙ, in the gas"], "method": {"structure": "The lowest form found of the neutral, a singlet, from starts that the learned potential OrbMol-v2 proposed. It was relaxed in ωB97X-D3(BJ), in PySCF.", "cross_section": "The binary-encounter-Bethe (BEB) model of Kim and Rudd (Phys. Rev. A 50, 3954), a formula with no fitted constant, on the binding and kinetic energies of Hartree–Fock orbitals from PySCF 2.15.1. Those are in def2-TZVP. The level with the largest share (94%) of the orbital that ωB97X-D3(BJ)'s ion lacks is moved to ωB97M-V's vertical ionisation energy, as is any that lies above that, and the others keep Hartree–Fock's energies, which are often too deep. The rates depend strongly on those levels, so they're rougher than the peak. It's the total over all the ions that a collision gives, but leaves out excitation followed by autoionisation. Orbitals of like energies are listed together. Atoms beyond Ne have that basis uncontracted, and SBKJC core potentials, after Huo and Kim (Chem. Phys. Lett. 319, 576). Ionisation from those cores is left out.", "on_G₀W₀'s_levels": "The same sum, on ωB97X-D3(BJ)'s orbitals in that basis, with their binding energies from PySCF's G₀W₀ (density-fitted, by analytic continuation), and with no level moved. Each estimates a band of the photoelectron spectrum, without spin–orbit coupling, though beyond about 20 eV a real band often breaks up into satellites. Levels that DFT puts deeper than 40 eV only keep DFT's energies, and are marked so. A level's make-up is Löwdin's, in the free atoms' orbitals.", "dipole_and_polarisability": "ωB97M-V without its VV10 term, in PySCF, with all electrons in x2c-TZVPPall and diffuse functions. The polarisability is the electronic part alone, from the dipole in small static fields."}, "checks_against_measurements": ["On 13 measured peak cross sections of main-group molecules (etchants, CO2 and halides of Si, Ga, Ge and Sn), BEB on Hartree–Fock's levels is off by a mean of 1.54 Å² (20.6%), and it misses the limits that were set beforehand (20% in values, 50% in their differences, and 85% of those with the right sign). Its mean signed error is -9.8%, and its largest is 3.71 Å². Its differences between related molecules are 38% off, and 10 of the 11 that are clearly not zero have the right sign. On those 13, BEB on G₀W₀'s levels is off by 22.7%, and misses the limits too. On 7 more (alcohols, oxides of nitrogen and C2H2), which are too few to judge, the two are off by 12.5% and 20.6%, or 16.1% and 19.5% with a rough value for SiMe4.", "The rates, and the cross sections away from the peak, aren't checked.", "On 240 measured photoelectron bands up to 20 eV, of 50 small closed-shell molecules with no metal (matched in order), G₀W₀ is off by a mean of 0.24 eV (1.6%) and at most 1.0 eV, which passes the limit of 3% that was set beforehand. On 58 measured first bands of closed shells, many with heavy atoms, G₀W₀ is off by a mean of 0.15 eV (1.3%) and at most 0.5 eV, which passes the limit of 3% that was set beforehand. Radicals' aren't checked.", "On 16 measured polarisabilities (of hydrides, halides, three metallocenes and OsO4), ωB97M-V is off by a mean of 0.31 Å³ (3.6%), which passes the limit of 6% that was set beforehand, as do its trends. It had no case like this one, so this counts as unchecked."], "vertical_ionisation_energy_eV": {"ωB97M-V": 7.44, "PBE0-D3(BJ)": 7.36, "r²SCAN-D4": 7.33, "B2GP-PLYP-D3(BJ)": 7.46}, "Hartree–Fock_orbitals_[binding_eV,kinetic_eV,electrons]": [[7.9, 12.8, 2, "moved to the ionisation energy"], [9.3, 18.1, 4], [11.7, 28.4, 6], [11.9, 27.3, 6], [14.5, 26.6, 12], [14.7, 25.0, 8], [15.1, 24.0, 6], [15.4, 23.3, 6], [15.8, 22.3, 4], [16.2, 20.5, 2], [17.0, 18.8, 4], [20.0, 10.0, 2], [25.1, 33.0, 12], [26.3, 27.9, 6], [304.8, 435.9, 18]], "BEB_cross_section_Å²": {"8 eV": 0.247, "10 eV": 1.45, "12 eV": 3.16, "15 eV": 7.06, "20 eV": 16.8, "30 eV": 29.9, "50 eV": 39.6, "70 eV": 40.9, "100 eV": 38.8, "200 eV": 29.7, "500 eV": 16.9, "1000 eV": 10.1}, "its_peak": {"eV": 66, "Å²": 40.9}, "BEB_rate_coefficient_for_Maxwellian_electrons_m³_per_s": {"kT = 2 eV": {"value": 1.9e-15, "with_the_methods'_highest_and_lowest_ionisation_energies": [1.9e-15, 2e-15]}, "kT = 3 eV": {"value": 1.2e-14, "with_the_methods'_highest_and_lowest_ionisation_energies": [1.2e-14, 1.2e-14]}, "kT = 5 eV": {"value": 6.5e-14, "with_the_methods'_highest_and_lowest_ionisation_energies": [6.4e-14, 6.5e-14]}, "kT = 10 eV": {"value": 3.1e-13, "with_the_methods'_highest_and_lowest_ionisation_energies": [3.1e-13, 3.1e-13]}}, "on_G₀W₀'s_levels": {"G₀W₀_levels_[binding_eV,kinetic_eV,electrons,make-up]": [[7.7, 13.9, 2, "69% Sb 5p"], [8.8, 19.2, 4, "41% Sb 5p, 28% Si 3p"], [10.8, 29.1, 6, "68% C 2p"], [11.0, 27.6, 6, "65% C 2p"], [13.5, 27.2, 12, "59% C 2p, 38% H 1s"], [13.7, 25.6, 8, "57% C 2p, 35% H 1s"], [14.1, 24.1, 8, "58% C 2p, 33% H 1s"], [14.4, 23.3, 4, "58% C 2p, 33% H 1s"], [14.7, 21.7, 6, "57% C 2p, 29% H 1s"], [15.4, 18.9, 4, "50% C 2p, 28% Si 3s"], [17.3, 10.6, 2, "44% Sb 5s, 23% Si 3p"], [21.9, 33.8, 12, "52% C 2s, 38% H 1s"], [22.8, 27.8, 6, "47% C 2s, 32% H 1s"], [278.9, 435.5, 18, "99% C 1s", "DFT's"]], "BEB_cross_section_Å²": {"8 eV": 0.122, "10 eV": 1.53, "12 eV": 3.95, "15 eV": 9.3, "20 eV": 20.7, "30 eV": 35.5, "50 eV": 45.5, "70 eV": 46.3, "100 eV": 43.6, "200 eV": 33.0, "500 eV": 18.6, "1000 eV": 11.1}, "its_peak": {"eV": 64, "Å²": 46.5}, "BEB_rate_coefficient_for_Maxwellian_electrons_m³_per_s": {"kT = 2 eV": 2.2e-15, "kT = 3 eV": 1.4e-14, "kT = 5 eV": 7.9e-14, "kT = 10 eV": 3.7e-13}, "agreement": "Its first level, at 7.68 eV, is 3% above ωB97M-V's vertical ionisation energy without its spin–orbit shift. Its peak is 14% above that on Hartree–Fock's levels, and its rate at kT = 3 eV is 21% above theirs."}, "in_ωB97M-V": {"dipole_moment_D": 1.31, "mean_polarisability_Å³": 36.0}, "atoms_in_ωB97X-D3(BJ)_Å": "Sb 0.000 0.000 0.000; C 3.110 -0.132 -1.723; Si 1.983 -1.328 -0.817; C 1.581 -2.751 -1.973; C 2.885 -1.998 0.687; H 2.601 0.312 -2.592; H 4.017 -0.645 -2.084; H 3.420 0.690 -1.059; H 0.902 -3.480 -1.507; H 2.512 -3.277 -2.245; H 1.115 -2.394 -2.903; H 2.280 -2.745 1.224; H 3.126 -1.188 1.393; H 3.830 -2.482 0.387; C -0.868 -3.543 0.804; Si -1.083 -1.783 1.419; C -2.916 -1.395 1.534; C -0.323 -1.658 3.129; H -1.399 -4.235 1.480; H -1.275 -3.677 -0.208; H 0.192 -3.837 0.790; H -3.077 -0.362 1.881; H -3.416 -1.506 0.559; H -3.411 -2.076 2.247; H -0.774 -2.395 3.814; H 0.763 -1.843 3.096; H -0.479 -0.653 3.553; C -0.473 0.386 -3.524; Si -1.459 -0.221 -2.046; C -2.094 -1.950 -2.404; C -2.935 0.908 -1.790; H 0.378 -0.276 -3.744; H -1.111 0.428 -4.423; H -0.075 1.397 -3.341; H -2.695 -1.936 -3.329; H -1.273 -2.669 -2.542; H -2.738 -2.318 -1.591; H -3.605 0.883 -2.666; H -2.609 1.949 -1.637; H -3.518 0.606 -0.907", "run_times": ["ωB97X-D3(BJ) relaxations of a neutral species, with its vibrations, and its single points in four functionals and with spin–orbit coupling, and its ions at that structure, its Hartree–Fock orbitals and its dipole in small fields, in PySCF (40 atoms): 2,289 s on 32 vCPUs (AMD EPYC).", "ωB97X-D3(BJ) single points of a neutral and its cation, with the neutral's Hartree–Fock orbitals and G0W0 levels, in PySCF (40 atoms): 1,041 s on 32 vCPUs (AMD EPYC)."]}